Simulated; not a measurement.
{"formula": "Na2CuInF8", "space_group": "P-1", "property": "effective masses", "method": {"name": "r²SCAN without spin–orbit coupling or phonons, as the bare bands' conductivity masses, averaged over each edge's carriers at 300 K", "program": "Our DFT code and BoltzTraP2 26.3.1"}, "notes": ["A carrier's mass is the harmonic mean over directions.", "The distance to the next band is the least at one k-point, among the states within 0.1 eV of the edge.", "Values are capped at 50 mₑ. A heavier mass is only rough, and the interpolation's noise can make it far too light.", "Coordinates of k are in the reciprocal axes of the conventional cell.", "The remaining notes are on the crystal's structure and ground state.", "In our tests on oxides and fluorides of Cu or Ag that is beyond divalent, the gap in r²SCAN was typically 45 to 65% narrower than HSE06's, which may itself be too wide."], "caution": "Some of these results are doubtful; see the notes after them.", "values": {"electron_mass_mₑ": 13, "electron_masses_by_direction_mₑ": {"at 3° from [1−10]": 4.8, "at 17° from [11−1]": 45, "at 20° from [111]": "over 50"}, "electron_density_of_states_mass_mₑ": 19, "effective_density_of_conduction_states_at_300_K_per_cm3": 2.1e+21, "conduction_bottom_at": "zone-boundary point k = (0.5, 0.5, 0.5)", "distance_to_the_next_conduction_band_eV": 4.13, "hole_mass_mₑ": 13, "hole_masses_by_direction_mₑ": {"at 12° from [101]": 6.6, "at 26° from a": 19, "at 11° from the normal to the ac plane": 31}, "hole_density_of_states_mass_mₑ": 15, "effective_density_of_valence_states_at_300_K_per_cm3": 1.5e+21, "valence_top_at": "zone-boundary point k = (0.5, 0, 0)", "distance_to_the_next_valence_band_eV": 0.09}, "structure": {"cell": {"a": 4.186, "b": 5.286, "c": 6.977, "alpha": 84.48, "beta": 87.81, "gamma": 83.67}, "sites": [["Na", "2i", 0.4579, 0.5145, 0.7489], ["Cu", "1a", 0, 0, 0], ["In", "1b", 0, 0, 0.5], ["F", "2i", 0.0899, 0.2735, 0.2795], ["F", "2i", 0.1222, 0.1636, 0.7795], ["F", "2i", 0.3436, 0.7773, -0.0032], ["F", "2i", 0.415, 0.7696, 0.4667]], "relaxed_in": "r²SCAN", "starting_structure": "a calculated one from the Alexandria database"}, "ground_state": {"method": "r²SCAN", "program": "our DFT code", "energy_above_hull_meV_per_atom": 78, "magnetic_order": "none"}, "repeats": [{"of": "a calculation of effective masses", "report": ["Carrier masses, on the structure that our DFT code relaxed, by BoltzTraP2 on VASP's bands in r²SCAN without spin–orbit coupling, whose gap is 1.38 eV. They are averaged over the carriers in all of a band edge's valleys at 300 K, with one relaxation time. Below, k is in the reciprocal axes of the conventional cell.", "Electrons, whose edge lies at the zone-boundary point k = (0.5, 0.5, 0.5): 4.88 mₑ at 4° from [1−10], 42.6 at 16° from [11−1] and 230 at 19° from [111], with a harmonic mean of 12.9. Their density-of-states mass, with all bands and valleys, is 19.0 mₑ. At the edge's own wavevector, the next band lies 6.17 eV higher. Among the states within 0.1 eV of the edge, that vertical distance falls to about 4.19 eV.", "Holes, whose edge lies at the zone-boundary point k = (0.5, 0, 0): 6.37 mₑ at 11° from [101], 18.1 at 28° from the normal to the bc plane and 29.5 at 11° from the normal to the ac plane, with a harmonic mean of 12.2. Their density-of-states mass, with all bands and valleys, is 14.6 mₑ. At the edge's own wavevector, the next band lies 0.13 eV lower. Among the states within 0.1 eV of the edge, that vertical distance falls to about 0.08 eV.", "A mass over 50 mₑ is only rough, and the interpolation's noise can make it far too light.", "Each run chooses its own uniform k-mesh, which here has 350 points, so part of any difference from another run may be the mesh's."], "run_times": {"this_calculation": ["BoltzTraP2, band interpolation and Boltzmann transport (12 atoms, 7 bands, 446 irreducible k-points): 8 s on 4 vCPUs (AMD EPYC)."]}}], "notes_on_the_results": {"notes": ["Electrons, whose edge lies at the zone-boundary point k = (0.5, 0.5, 0.5): 4.84 mₑ at 3° from [1−10], 44.8 at 17° from [11−1] and 240 at 20° from [111], with a harmonic mean of 12.9. Their density-of-states mass, with all bands and valleys, is 18.9 mₑ. At the edge's own wavevector, the next band lies 6.13 eV higher. Among the states within 0.1 eV of the edge, that vertical distance falls to about 4.13 eV.", "HSE06 puts the valence top near k = (0.43, 0, 0.24), so the holes' masses may differ from these.", "The gap of these bands, 1.43 eV, is well under HSE06's with spin–orbit coupling, 3.08, but HSE06 can overstate the gaps of such compounds, so either may be the nearer."], "on_the_method": {"known_error": "We have no test on bands as narrow as its electrons' and holes', whose masses depend strongly on the functional, and whose real carriers often hop as small polarons."}}, "run_times": {"this_property": ["Our DFT code, r²SCAN single point with band energies, 4 runs (12 atoms, 72 k-points): from 12 s (bands at 176 k-points) to 14 s (bands at 320 k-points) on 16 vCPUs (Intel Xeon), summing to 53 s.", "Our DFT code, r²SCAN single point with band energies (12 atoms, 72 k-points, bands at 1 k-point): 17 s on 4 vCPUs (Intel Xeon).", "BoltzTraP2, band interpolation and Boltzmann transport (12 atoms, 7 bands, 451 irreducible k-points): 7 s on 4 vCPUs (AMD EPYC).", "Together these used 16 vCPU-minutes."]}}